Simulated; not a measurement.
{"formula": "HfTi2Pd4As4", "space_group": "Pm", "property": "plasma frequency and Fermi velocity", "method": {"name": "r²SCAN", "program": "The DFT code and BoltzTraP2 26.3.1", "known_error": "In our tests on 28 metals, its plasma frequencies missed the measured ones by 13% in the median and were mostly too high, most of all in the magnets Fe and FeSn, at 1.7 and 2.6 times the measured."}, "notes": ["BoltzTraP2 interpolated the bands from 2178 irreducible k-points. The sums over the Fermi surface are at 300 K, without spin–orbit coupling. The plasma frequency is Drude's, unscreened. All electrons are taken to have one mean free path λ, which isn't calculated. Correlations that make electrons heavier are left out."], "caution": "Some of these results are doubtful; see the notes after them.", "structure": {"cell": {"a": 6.401, "b": 3.852, "c": 7.615, "beta": 90.65}, "sites": [["Hf", "1a", 0, 0, 0], ["Ti", "1b", 0.0861, 0.5, 0.379], ["Ti", "1b", 0.5797, 0.5, 0.5044], ["Pd", "1a", 0.3962, 0, 0.2529], ["Pd", "1a", 0.9058, 0, 0.6301], ["Pd", "1b", 0.1802, 0.5, 0.7515], ["Pd", "1b", 0.6894, 0.5, 0.1229], ["As", "1a", 0.3154, 0, 0.5697], ["As", "1a", 0.8019, 0, 0.3202], ["As", "1b", 0.2844, 0.5, 0.0701], ["As", "1b", 0.7546, 0.5, 0.8038]], "relaxed_in": "r²SCAN", "starting_structure": "a calculated one from the Open Quantum Materials Database"}, "values": {"plasma_frequency_eV": 0.84, "rms_fermi_velocity_1e5_m_per_s": 1.91, "resistivity_times_mean_free_path_1e-16_ohm_m2": 148, "lowest_plasma_frequency_eV": 0.59, "highest_plasma_frequency_eV": 1.0, "resistivity_times_mean_free_path_along_best_axis_1e-16_ohm_m2": 100, "resistivity_times_mean_free_path_along_worst_axis_1e-16_ohm_m2": 278}, "ground_state": {"method": "r²SCAN", "program": "dft", "energy_above_hull_meV_per_atom": 19, "magnetic_order": "none"}, "notes_on_the_results": {"notes": ["The plasma frequency is 1.00 eV along b, 0.87 at 22° from [101] and 0.59 at 12° from [10−1], with a root mean square of 0.84. On their own k-mesh, these sums have 0.13 states per eV and atom at the Fermi level.", "The resistivity times λ is 100 × 10⁻¹⁶ Ω m² along b, 150 at 24° from the normal to the bc plane and 278 at 16° from [10−1], with a harmonic mean of 148.", "In this method it has few carriers, whose number rests on a slight overlap of the bands, so these figures are only rough."]}, "run_times": {"this_property": ["r²SCAN single point with band energies, 8 runs (11 atoms, 240 k-points): from 22 s (bands at 112 k-points) to 97 s (bands at 1,089 k-points) on 16 vCPUs (AMD EPYC), summing to 6.8 min.", "BoltzTraP2, band interpolation and Boltzmann transport, 4 runs (11 atoms, 4 bands): from 2 s (112 irreducible k-points) to 18 s (2,178 irreducible k-points) on 4 vCPUs (Intel Xeon), summing to 27 s.", "Together these used 1.8 vCPU-hours."]}}